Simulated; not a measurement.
{"title": "A matched pair for the selective deposition of Mo: Mo(NMe₂)₄, with AcOH as the inhibitor, on W(110) and on Si₃N₄", "precursor": "Mo(NMe₂)₄ [tetrakis(dimethylamido)molybdenum]", "inhibitor": "AcOH [acetic acid]", "co-reactant": "H₂ [hydrogen]", "series": ["Selective deposition: each precursor, after AcOH [acetic acid], on two surfaces. The first is bare W(110), and the second is amorphous Si₃N₄ with 4.3 NH₂ and 4.3 NH per nm²", "Selective deposition: Mo(NMe₂)₄ [tetrakis(dimethylamido)molybdenum], after each inhibitor, on two surfaces. The first is bare W(110), and the second is amorphous Si₃N₄ with 4.3 NH₂ and 4.3 NH per nm²"], "method": "Plane-wave PAW DFT, on periodic slabs. Learned potentials quenched any glass and proposed the poses and paths, and r²SCAN+rVV10 refined the lowest, so it gives the structures, bond lengths and charges. The other functionals' energies are single points on those structures, with hybrids only where the slab has a gap. A lower pose or path may exist, and only a few sorts of first reaction were searched. On a layer those were up to three sorts at what is left of the surface, and one attack on the inhibitor.", "known_errors": "Such calculations failed our test of whether they predict a measured selectivity. A kinetic rule, which we fixed beforehand, turned their energies into a call of growth on one surface, on the other, or with no selectivity. It was right for 22 of 50 published cases (44%), where always saying “no selectivity” is right for 25. Of the 25 selective cases it got 6 and had 3 backwards, and it called 9 of the other 25 selective. Where all the functionals agreed it was right for 19 of 38. On 24 further cases it got 11, as does that same guess. This tests the slabs, the energies and that rule together, and says nothing of any one energy's accuracy. The simpler comparisons of rates that are given here weren't tested themselves, and neither they nor the methods' agreement should be read as a forecast of whether or where a film grows. Each surface is one small, ideal patch, which is taken to stay as it is. A rate is that of the most reactive site that was found, however scarce, so a face with few such sites can seem as reactive as one with many. Steps, grain boundaries, dirt, later reactions, the precursor's decomposition in the gas and the growth of nuclei are left out, so a ratio of first steps' rates isn't a film's selectivity. This method's transition states missed our check against measurements: r²SCAN+rVV10 put 18 of 19, mostly of small molecules on silicon and metals, lower against the gas than experiments do, and was off by 0.38 eV on average (76% of their mean size, or 3.7 decades in a rate at 250 °C), and rev-vdW-DF2 by 0.30 eV (59%). A second check judged r²SCAN+rVV10's mean errors by pass marks that we fixed beforehand. Its measurements are mostly of small molecules, and its desorptions mostly of weakly bound ones, near 200 K. The 55 free-energy barriers to desorption from metals were 22% off, mostly too high, which passes, but is no better than guessing one value for all (rev-vdW-DF2 was 30% off, mostly too low, and misses). Without Au and Ag r²SCAN+rVV10's error is 32%, which would miss. The 31 on bare oxides and graphite were 18% off, which passes (rev-vdW-DF2 was 29% off, and misses). The 20 prefactors of desorption were 1.5 decades off, mostly too high, which only just passes, but is no better than guessing one value for all. The 16 free-energy barriers to a first reaction on metals were 26% off, mostly too low, which misses (rev-vdW-DF2 was 26% off, mostly too low, and misses). The 14 free-energy barriers to a layer's decomposition on metals were 51% off, mostly too high, which misses, and is no better than guessing one value for all (rev-vdW-DF2 was 50% off, and misses). The worst was four times too high, in a perfect layer that left its fragments no free site, and 3 more layers gave no value. The 10 chances that a precursor reacts at a collision were 4.2 decades off, too high in 8, which misses, and is no better than guessing one value for all (rev-vdW-DF2 was 4.0 decades off, too high in 8, and misses). About half of those references are our estimates from the dose that saturates a face, whereas the calculation is for its best site. The 12 chances that H₂ or CH₄ reacts at a collision with a metal were 1.6 decades off, too high in 12, which passes (rev-vdW-DF2 was 1.0 decades off, too high in 10, and passes). The 43 full layers' densities were 27% off, which misses. On metals the outcome was right for 42 of 43 molecules that react on heating, and 18 of 27 that leave whole, which misses. Another 5 of its slowest cases hadn't ended. No rate was checked for a precursor of Mo, Ru or Hf, on a native oxide, or for any precursor on a layer. The Si₃N₄ slab isn't in its lowest form. The values here count from the slab as it was prepared, unless they say otherwise.", "definitions": "Energies are electronic ones, in eV, with no zero-point term. A binding energy, a top and a reaction energy count from the surface and the molecule apart, and are negative where they lie lower. A reaction's top is its highest saddle, or what stands in for one, and its products may lie higher still. Its barrier is that top above the whole molecule's bound state, as it's given. No barrier was searched between that state and the gas or a path's start, so the desorption barrier is taken as the binding's size. A reaction's values are those of the site where its path was followed, and its product may lie lower at another. A table of the fastest reaction's rates takes each method's own fastest at each temperature. But on a layer each reaction's way in from the gas was followed too, and gives the top where it's the harder step. A layer's loss counts from the intact layer, with any co-reactant apart. It's that of one of the better-held molecules, so a weaker one may go sooner, and the last ones later. A method that has no value for it is given r²SCAN+rVV10's in the fates. Those and the uptakes are a freshly dosed layer's, before any co-reactant. A star marks what is bound to the surface, and ·H a molecule or ligand that has taken up a hydrogen.", "rates": {"about": "Rates are by transition-state theory, from each named method's energies on r²SCAN+rVV10's structures, with a value for each temperature. The spread is the range of the methods' logarithms. rev-vdW-DF2 and optB88-vdW are close kin, so their agreement shows little. Gases are ideal, with their translation, rigid rotation, symmetry number and spin. Calculated vibrations are r²SCAN+rVV10's harmonic ones, of the whole molecule and of the surface's light atoms that it engages. A small imaginary one counts as real, and any under 50 cm⁻¹ is raised to that. Estimated vibrations come from a rule of ours, which turns a gas's rigid motions into soft vibrations and is fitted to calculated ones, so their prefactors are only typical ones. On 919 calculated states, most of them outside that fit, it misses the free energy's thermal part by 12% on average (about 13-fold in a rate at 280 °C), and by far more with bulky ligands, so it's shifted to match a like calculated state where there is one. For a bulky precursor that is bonded or reacting on an insulator's layer, that shift instead comes from fits of ours to how tightly its structure is held, made on about 4,000 calculated states. With each face left out in turn, they miss those states' thermal part by 5% on average (about threefold in a rate at 250 °C). They're less sure in the most crowded states, and at a top that is no saddle. On a conductor's layer the same fits are used, and are less sure, since they were made on insulators. They're corrected there by half of their mean miss on the clean face, for that precursor or else for others. Every site is taken to cover 0.2 nm², to match the calculated one, to ignore its neighbours and to trap each molecule that strikes it while it's empty. Desorption follows from that by detailed balance. “At once” marks a constant over kT/h, about 10¹³ s⁻¹, where this theory fails and no spread is given. A reaction's rate is how fast an unreacted site is converted for good, if that were its only reaction. A product can fall back until its by-product leaves, or until a further step uses it up, which is assumed to take a second. Only the time that a site spends unreacted is counted, so a rate can exceed that step's. A layer's group that leaves as a molecule counts as lost only once it's in the gas. An H atom that splits off an arriving molecule on a metal is assumed not to return. The rate includes the wait for a molecule, so it can't exceed the collisions, and methods that all reach that limit may still differ on the barrier. Tunnelling, other conformers and a weakly bound molecule's free gliding are left out, so the spread isn't the whole error. These are single steps on an ideal face, and not rates of growth.", "celsius": [150, 250, 350], "pressures_Pa": {"precursor": 10, "inhibitor": 100, "co-reactant": 100}}, "surfaces": {"W(110)": {"is": "bare W(110)", "work_function_eV": {"r²SCAN+rVV10": 4.99}}, "Si₃N₄": {"is": "amorphous Si₃N₄ with 4.3 NH₂ and 4.3 NH per nm²", "note": "This is one patch of 1.2 nm² of one glass, whose sites differ from each other and from other patches'. Its top has tetrahedra that share an edge, which may be unusually reactive.", "its_form_here": "These are the values of another form of the surface, 0.02 eV below the prepared one in r²SCAN+rVV10, to which it relaxed once a molecule was taken off.", "slab's_band_edges_from_the_vacuum_eV": {"r²SCAN+rVV10": {"highest_filled": -4.76, "lowest_empty": -0.85}, "HSE06-D3(BJ)": {"highest_filled": -5.39, "lowest_empty": -0.79}}}}, "precursor_on_the_clean_surfaces": {"W(110)": {"doubts": ["Some of these results are doubtful; see the notes after them."], "whole_molecule": {"held_by": "4 bonds between its Mo and the face's W and 3 bonds between its N and the face's W", "shortest_distances_Å": {"its Mo to the face's W": 2.62, "its N to the face's W": 2.16}, "its_most_stretched_bond": "Mo–N, by 22%", "bader_charge_of_the_bound_molecule_e": -1.05, "binding_energy_eV": {"r²SCAN+rVV10": -4.86, "rev-vdW-DF2": -4.29, "optB88-vdW": -4.21, "spread": "0.65 eV (13%)"}, "vibrations": "calculated", "desorption": {"log10_prefactor_per_second_at_250_C": 23.0, "log10_rate_constant_per_second": {"r²SCAN+rVV10": [-34.2, -23.3, -15.9], "rev-vdW-DF2": [-27.4, -17.8, -11.2], "optB88-vdW": [-26.4, -16.9, -10.6], "spread": [7.8, 6.4, 5.3]}}}, "fastest_reaction_by_r²SCAN+rVV10_at_250_C": {"equation": "Mo(NMe₂)₄ → C₈H₂₃MoN₄* + H*, by C–H scission", "sort": "scission of one of its C–H bonds", "lengths_at_its_top_Å": {"C–H, parting": 1.44}, "bader_charge_of_the_gas's_atoms_at_its_end_e": -1.88, "reaction_energy_eV": {"r²SCAN+rVV10": -6.15, "rev-vdW-DF2": -5.38, "optB88-vdW": -5.16, "spread": "0.99 eV (16%)"}, "vibrations": "calculated and estimated", "log10_prefactor_per_second_at_250_C": 13.0}, "other_reactions": [{"equation": "Mo(NMe₂)₄ → Mo(NMe₂)₃* + NMe₂*", "doubts": ["Some of these results are doubtful; see the notes after them."], "r²SCAN+rVV10": {"reaction_energy_eV": -5.64}, "notes_on_the_results": {"doubts": ["One of its bonds parts where no saddle was located, so its saddle is that of another stage."]}}], "notes_on_the_results": {"doubts": ["The bound molecule has a bond far longer than in the gas (Mo–N, by 22%), so it's only loosely called whole.", "The search for poses also met a reacted state (Mo(NMe₂)₄ → MoC₈H₂₂N₄* + H* + H*) at about -6.9 eV in r²SCAN+rVV10, below the bound molecule and every product on the surface that is given. No path to it is given, so the molecule may be held more firmly than these values and rates suggest."]}}, "Si₃N₄": {"cell": "1.16 nm², 105 atoms before the gas, 1×1 k-points and 510 eV", "doubts": ["Some of these results are doubtful; see the notes after them."], "whole_molecule": {"held_by": "no bond or hydrogen bond, going by distances", "shortest_distances_Å": {"its H to the face's H": 2.0}, "bader_charge_of_the_bound_molecule_e": -0.01, "binding_energy_eV": {"r²SCAN+rVV10": -0.83, "rev-vdW-DF2": -0.71, "optB88-vdW": -1.03, "ωB97M-V": -0.95}, "vibrations": "calculated", "desorption": {"log10_prefactor_per_second_at_250_C": 18.6, "log10_rate_constant_per_second": {"r²SCAN+rVV10": [9.9, 11.6, 12.7], "rev-vdW-DF2": [11.4, 12.8, "at once"], "optB88-vdW": [7.5, 9.7, 11.1], "HSE06-D3(BJ)": [8.0, 10.1, 11.4], "ωB97M-V": [8.5, 10.4, 11.7], "spread": [3.9, 3.1, null]}}}, "fastest_reaction_by_r²SCAN+rVV10_at_250_C": {"equation": "N–H* + Mo(NMe₂)₄ → N–Mo(NMe₂)₃* + HNMe₂", "doubts": ["Some of these results are doubtful; see the notes after them."], "sort": "exchange of its NMe₂ with the face's N–H", "lengths_at_its_top_Å": {"N–H, parting": 1.35, "H–N, forming": 1.24, "Mo–N, forming": 2.47}, "reaction_energy_with_the_by_product_in_the_gas_eV": {"r²SCAN+rVV10": -0.39, "rev-vdW-DF2": -0.31, "optB88-vdW": -0.54, "HSE06-D3(BJ)": -0.61, "ωB97M-V": -0.53, "spread": "0.30 eV (77%)"}, "desorption_barrier_of_the_by_product_eV": {"r²SCAN+rVV10": 0.31, "rev-vdW-DF2": -0.13, "optB88-vdW": 0.04, "HSE06-D3(BJ)": 0.13, "ωB97M-V": 0.17, "spread": "0.44 eV (142%)"}, "vibrations": "calculated", "log10_prefactor_per_second_at_250_C": 11.9, "notes_on_the_results": {"doubts": ["The total spin changes on its way, and that crossing wasn't calculated."]}}, "other_reactions": [{"equation": "Mo(NMe₂)₄ → MoC₈H₂₄N₄*, with new covalent bonds, with further changes of bonds", "r²SCAN+rVV10": {"reaction_energy_eV": -1.34}, "notes_on_the_results": {"doubts": ["Bonds other than its own changed too, and the energies include that."]}}], "notes_on_the_results": {"doubts": ["D3's coefficients for Mo switch near these structures, by a step of about 0.11 eV for each such atom, so HSE06-D3(BJ)'s values are less sure."]}}}, "inhibitor_on_the_clean_surfaces": {"W(110)": {"doubts": ["Some of these results are doubtful; see the notes after them."], "whole_molecule": {"held_by": "1 bond between its C and the face's W and 3 bonds between its O and the face's W", "shortest_distances_Å": {"its C to the face's W": 2.2, "its O to the face's W": 2.11}, "its_most_stretched_bond": "C–O, by 21%", "bader_charge_of_the_bound_molecule_e": -1.06, "binding_energy_eV": {"r²SCAN+rVV10": -2.12, "rev-vdW-DF2": -1.82, "optB88-vdW": -1.83, "spread": "0.30 eV (14%)"}, "vibrations": "calculated", "desorption": {"log10_prefactor_per_second_at_250_C": 18.9, "log10_rate_constant_per_second": {"r²SCAN+rVV10": [-5.9, -1.2, 2.0], "rev-vdW-DF2": [-2.4, 1.7, 4.5], "optB88-vdW": [-2.5, 1.6, 4.4], "spread": [3.5, 2.9, 2.5]}}}, "fastest_reaction_by_r²SCAN+rVV10_at_250_C": {"equation": "AcOH → OAc* + H*, by O–H scission", "sort": "scission of its O–H bond", "lengths_at_its_top_Å": {"O–H, parting": 1.28}, "bader_charge_of_the_gas's_atoms_at_its_end_e": -1.18, "vibrations": "calculated and estimated", "log10_prefactor_per_second_at_250_C": 15.1}, "other_reactions": [{"equation": "AcOH → C₂H₃O₂* + H*, by C–H scission", "doubts": ["Some of these results are doubtful; see the notes after them."], "notes_on_the_results": {"doubts": ["Its reaction energy is that of a lower form of the product, to which no way was calculated."]}}], "notes_on_the_results": {"doubts": ["The bound molecule has a bond far longer than in the gas (C–O, by 21%), so it's only loosely called whole."]}}, "Si₃N₄": {"cell": "1.16 nm², 105 atoms before the gas, 1×1 k-points and 540 eV", "whole_molecule": {"held_by": "1 hydrogen bond between its H and the face's N and 2 hydrogen bonds between its O and the face's H", "shortest_distances_Å": {"its H to the face's N": 1.56, "its O to the face's H": 1.89}, "its_most_stretched_bond": "O–H, by 8%", "bader_charge_of_the_bound_molecule_e": -0.1, "binding_energy_eV": {"r²SCAN+rVV10": -1.02, "rev-vdW-DF2": -0.93, "optB88-vdW": -1.04, "HSE06-D3(BJ)": -1.05, "ωB97M-V": -0.95, "spread": "0.12 eV (12%)"}, "vibrations": "calculated", "desorption": {"log10_prefactor_per_second_at_250_C": 18.2, "log10_rate_constant_per_second": {"r²SCAN+rVV10": [6.9, 9.0, 10.5], "rev-vdW-DF2": [7.9, 9.9, 11.2], "optB88-vdW": [6.6, 8.9, 10.3], "HSE06-D3(BJ)": [6.5, 8.8, 10.3], "ωB97M-V": [7.8, 9.8, 11.1], "spread": [1.4, 1.1, 0.9]}}}, "fastest_reaction_by_r²SCAN+rVV10_at_250_C": {"equation": "NH₂* + AcOH → OAc* + NH₃", "doubts": ["Some of these results are doubtful; see the notes after them."], "sort": "condensation of its O–H with the face's N–H group", "lengths_at_its_top_Å": {"O–H, parting": 1.55, "H–N, forming": 1.07, "Si–O, forming": 2.17}, "reaction_energy_with_the_by_product_in_the_gas_eV": {"r²SCAN+rVV10": -0.68, "rev-vdW-DF2": -0.58, "optB88-vdW": -0.68, "HSE06-D3(BJ)": -0.63, "ωB97M-V": -0.69, "spread": "0.11 eV (16%)"}, "desorption_barrier_of_the_by_product_eV": {"r²SCAN+rVV10": 0.33, "rev-vdW-DF2": 0.28, "optB88-vdW": 0.34, "HSE06-D3(BJ)": 0.29, "ωB97M-V": 0.34, "spread": "0.06 eV (18%)"}, "vibrations": "calculated and estimated", "log10_prefactor_per_second_at_250_C": 13.3, "notes_on_the_results": {"doubts": ["Its top has no imaginary vibration among the atoms that were moved, so it's very flat, or needs more of the face to move."]}}, "other_reactions": [{"equation": "AcOH → OAc* + H*, by O–H scission, opening one of the face's Si–N bonds", "notes_on_the_results": {"doubts": ["At 250 °C its product mostly falls back."]}}]}}, "inhibitor_layers": {"W(110)": {"molecules_in_the_cell": 11, "molecules_per_nm2": 7.4, "height_Å": 4.7, "bonds_to_the_face": {"O–W": {"for_each_molecule": 1.9, "mean_Å": 2.08}}, "share_of_the_face_hidden_from_above": 0.98, "widest_opening_from_above_Å": 0.5, "widest_opening_with_one_missing_Å": 0.9, "energy_of_adding_the_first_eV": {"r²SCAN+rVV10": -2.27, "rev-vdW-DF2": -2.1, "optB88-vdW": -2.2, "spread": "0.17 eV (7%)"}, "loss_by_heat": {"equation": "C₂H₃O₂* → C₂H₃O* + O*", "doubts": ["An acid's layer on a metal may also decompose by C–H scission, which wasn't searched, and so may go far sooner than this.", "Some of these results are doubtful; see the notes after them."], "reaction_energy_eV": {"r²SCAN+rVV10": 2.0, "rev-vdW-DF2": 1.94, "optB88-vdW": 1.96, "spread": "0.06 eV (3%)"}, "vibrations": "calculated and estimated", "log10_rate_of_crossing_its_top_per_molecule_per_second": {"r²SCAN+rVV10": [-12.4, -7.5, -4.1], "rev-vdW-DF2": [-11.5, -6.8, -3.5], "optB88-vdW": [-12.0, -7.2, -3.9], "spread": [0.9, 0.7, 0.6]}, "notes_on_the_results": {"doubts": ["By r²SCAN+rVV10 at 250 °C its product mostly falls back, so its rate of crossing is an upper limit on its decomposing by this path.", "In C₂H₃O₂* → C₂H₃O* + O* nothing was followed to the gas. Its products lie where the path ended, which may be far above their lowest places. So the molecule may decompose nearly as fast as it crosses that top.", "The layer is crowded, in that its weakest molecule gains 1.5 eV less than a lone one in r²SCAN+rVV10. Any one molecule's loss can relieve that, so a fast loss may only thin the layer."]}}, "loss_by_H₂": {"equation": "C₂H₃O₂* + H₂ → AcOH + H*", "doubts": ["Some of these results are doubtful; see the notes after them."], "reaction_energy_with_the_by_product_in_the_gas_eV": {"r²SCAN+rVV10": 1.76, "rev-vdW-DF2": 1.6, "optB88-vdW": 1.8, "spread": "0.20 eV (11%)"}, "vibrations": "calculated", "log10_rate_per_molecule_per_second": {"r²SCAN+rVV10": [-16.1, -12.2, -9.5], "rev-vdW-DF2": [-16.7, -12.7, -10.0], "optB88-vdW": [-17.1, -13.0, -10.2], "spread": [1.0, 0.8, 0.7]}, "notes_on_the_results": {"doubts": ["The layer is crowded, in that its weakest molecule gains 1.5 eV less than a lone one in r²SCAN+rVV10. Any one molecule's loss can relieve that, so a fast loss may only thin the layer."]}}}, "Si₃N₄": {"form": "a layer of C₂H₃O₂ from AcOH, held by O–Si bonds, in place of some of the face's NH₂ (AcOH + NH₂* → C₂H₃O₂* + NH₃)", "molecules_in_the_cell": 5, "molecules_per_nm2": 4.3, "height_Å": 2.9, "bonds_to_the_face": {"O–Si": {"for_each_molecule": 1.0, "mean_Å": 1.67}}, "hydrogen_bonds": {"the face's N–H to its O": {"for_each_molecule": 0.6, "mean_Å": 2.16}}, "share_of_the_face_hidden_from_above": 0.73, "widest_opening_from_above_Å": 3.4, "widest_opening_with_one_missing_Å": 3.4, "face's_protons_left_in_the_cell": {"N–H": 5}, "energy_of_adding_the_first_eV": {"r²SCAN+rVV10": -0.74, "rev-vdW-DF2": -0.68, "optB88-vdW": -0.79, "HSE06-D3(BJ)": -0.7, "ωB97M-V": -0.77, "spread": "0.11 eV (15%)"}, "loss_by_heat": {"equation": "C₂H₃O₂* + H* → AcOH", "doubts": ["Some of these results are doubtful; see the notes after them."], "note": "In r²SCAN+rVV10 its top is crossed far faster than this, and the rate is set by the escape of what leaves.", "reaction_energy_with_the_by_product_adsorbed_eV": {"r²SCAN+rVV10": 1.95, "rev-vdW-DF2": 1.85, "optB88-vdW": 1.94, "HSE06-D3(BJ)": 1.97, "ωB97M-V": 2.05, "spread": "0.20 eV (10%)"}, "reaction_energy_with_the_by_product_in_the_gas_eV": {"r²SCAN+rVV10": 4.13, "rev-vdW-DF2": 3.84, "optB88-vdW": 4.05, "HSE06-D3(BJ)": 4.16, "ωB97M-V": 4.24, "spread": "0.40 eV (10%)"}, "vibrations": "calculated", "log10_rate_per_molecule_per_second": {"r²SCAN+rVV10": [-30.1, -20.9, -14.6], "rev-vdW-DF2": [-26.7, -18.1, -12.3], "optB88-vdW": [-29.2, -20.1, -14.0], "HSE06-D3(BJ)": [-30.4, -21.1, -14.9], "ωB97M-V": [-31.4, -21.9, -15.5], "spread": [4.7, 3.8, 3.2]}, "notes_on_the_results": {"doubts": ["One of its bonds parts where no saddle was located, so its saddle is that of another stage.", "Its saddle is very loose, or another motion's.", "The layer is crowded, in that its weakest molecule gains 0.3 eV less than a lone one in r²SCAN+rVV10. Any one molecule's loss can relieve that, so a fast loss may only thin the layer."]}}, "loss_by_H₂": {"equation": "C₂H₃O₂* + H₂ → AcOH + H*", "doubts": ["Some of these results are doubtful; see the notes after them."], "reaction_energy_with_the_by_product_in_the_gas_eV": {"r²SCAN+rVV10": 1.1, "rev-vdW-DF2": 0.97, "optB88-vdW": 1.14, "HSE06-D3(BJ)": 0.94}, "vibrations": "calculated", "log10_rate_per_molecule_per_second": {"r²SCAN+rVV10": [-20.7, -16.2, -13.2], "rev-vdW-DF2": [-20.1, -15.8, -12.8], "optB88-vdW": [-21.0, -16.5, -13.4], "HSE06-D3(BJ)": [-20.8, -16.4, -13.3], "ωB97M-V": [-23.3, -18.3, -15.0], "spread": [3.2, 2.5, 2.2]}, "notes_on_the_results": {"doubts": ["The layer is crowded, in that its weakest molecule gains 0.3 eV less than a lone one in r²SCAN+rVV10. Any one molecule's loss can relieve that, so a fast loss may only thin the layer."]}}}}, "precursor_on_a_full_layer": {"W(110)": {"cell": "1.48 nm², with 161 atoms in the slab and its layer, 2×2 k-points and a cutoff of 540 eV", "whole_molecule": {"held_by": "no bond or hydrogen bond, going by distances", "shortest_distances_Å": {"its H to an inhibitor's H": 2.26}, "bader_charge_of_the_bound_molecule_e": 0.07, "binding_energy_eV": {"r²SCAN+rVV10": -0.55, "rev-vdW-DF2": -0.47, "optB88-vdW": -0.72, "spread": "0.25 eV (45%)"}, "vibrations": "estimated", "desorption": {"log10_rate_constant_per_second": {"r²SCAN+rVV10": ["at once", "at once", "at once"], "rev-vdW-DF2": ["at once", "at once", "at once"], "optB88-vdW": [11.4, 12.8, "at once"]}}}}, "Si₃N₄": {"cell": "1.16 nm², with 125 atoms in the slab and its layer, 1×1 k-points and a cutoff of 540 eV", "doubts": ["Some of these results are doubtful; see the notes after them."], "not_searched": ["The clean face's reaction Mo(NMe₂)₄ → MoC₈H₂₄N₄*, with new covalent bonds, with further changes of bonds wasn't searched here."], "whole_molecule": {"held_by": "no bond or hydrogen bond, going by distances", "shortest_distances_Å": {"its H to an inhibitor's O": 2.46}, "height_of_its_Mo_above_the_undisturbed_layer's_highest_heavy_atom_Å": 2.4, "bader_charge_of_the_bound_molecule_e": 0.02, "binding_energy_eV": {"r²SCAN+rVV10": -0.7, "rev-vdW-DF2": -0.6, "optB88-vdW": -0.94, "HSE06-D3(BJ)": -0.74, "spread": "0.34 eV (49%)"}, "vibrations": "estimated", "desorption": {"log10_prefactor_per_second_at_250_C": 18.6, "log10_rate_constant_per_second": {"r²SCAN+rVV10": [11.7, 13.0, "at once"], "rev-vdW-DF2": [12.8, "at once", "at once"], "optB88-vdW": [8.8, 10.7, 11.9], "HSE06-D3(BJ)": [11.2, 12.6, "at once"], "spread": [4.0, null, null]}}}, "fastest_reaction_by_r²SCAN+rVV10_at_250_C": {"equation": "N–H* + Mo(NMe₂)₄ → N–Mo(NMe₂)₃* + HNMe₂", "sort": "exchange of its NMe₂ with the face's N–H", "lengths_at_its_top_Å": {"N–H, parting": 1.28, "H–N, forming": 1.35, "Mo–N, forming": 3.53}, "reaction_energy_with_the_by_product_in_the_gas_eV": {"r²SCAN+rVV10": 0.29, "rev-vdW-DF2": 0.71, "optB88-vdW": 0.38, "HSE06-D3(BJ)": 0.48, "spread": "0.42 eV (145%)"}, "vibrations": "estimated", "log10_prefactor_per_second_at_250_C": 10.1}, "other_reactions": [{"equation": "[C₂H₃O₂]* + Mo(NMe₂)₄ → NMe₂* + [C₂H₃O₂]Mo(NMe₂)₃, where the inhibitor's group is in square brackets", "doubts": ["Some of these results are doubtful; see the notes after them."], "r²SCAN+rVV10": {"reaction_energy_with_the_by_product_in_the_gas_eV": -0.13}, "notes_on_the_results": {"doubts": ["Its product is a lower form that another search met, perhaps at another place, and no path to that form was searched."]}}], "notes_on_the_results": {"doubts": ["D3's coefficients for Mo switch near these structures, by a step of about 0.13 eV for each such atom, so HSE06-D3(BJ)'s values are less sure."]}}}, "precursor_on_a_layer_with_one_molecule_missing": {"W(110)": {"cell": "1.48 nm², with 154 atoms in the slab and its layer, 2×2 k-points and a cutoff of 540 eV", "whole_molecule": {"held_by": "no bond or hydrogen bond, going by distances", "shortest_distances_Å": {"its H to an inhibitor's H": 2.34}, "height_of_its_Mo_above_the_undisturbed_layer's_highest_heavy_atom_Å": 4.7, "bader_charge_of_the_bound_molecule_e": 0.02, "binding_energy_eV": {"r²SCAN+rVV10": -0.47, "rev-vdW-DF2": -0.38, "optB88-vdW": -0.6, "spread": "0.22 eV (47%)"}, "vibrations": "estimated", "desorption": {"log10_rate_constant_per_second": {"r²SCAN+rVV10": ["at once", "at once", "at once"], "rev-vdW-DF2": ["at once", "at once", "at once"], "optB88-vdW": [12.8, "at once", "at once"]}}}, "fastest_reaction_by_r²SCAN+rVV10_at_250_C": {"equation": "Mo(NMe₂)₄ → C₈H₂₃MoN₄* + H*, by C–H scission", "doubts": ["Some of these results are doubtful; see the notes after them."], "sort": "scission of one of its C–H bonds", "lengths_at_its_top_Å": {"C–H, parting": 1.91}, "reaction_energy_eV": {"r²SCAN+rVV10": 0.32, "rev-vdW-DF2": 0.58, "optB88-vdW": 0.37, "spread": "0.26 eV (81%)"}, "vibrations": "estimated", "log10_prefactor_per_second_at_250_C": 11.5, "notes_on_the_results": {"doubts": ["Its saddle wasn't followed down to the reactants and the products.", "Its product has a MoC₈H₂₃N₄ with no bond to the face or the layer. Whether that would stay wasn't calculated.", "The search moved inhibitors by up to 2.6 Å across the face, and the energies include that. No barrier to those moves was calculated, so the layer may block more than this shows."]}}}, "Si₃N₄": {"cell": "1.16 nm², with 121 atoms in the slab and its layer, 1×1 k-points and a cutoff of 540 eV", "doubts": ["Some of these results are doubtful; see the notes after them."], "not_searched": ["The clean face's reaction Mo(NMe₂)₄ → MoC₈H₂₄N₄*, with new covalent bonds, with further changes of bonds wasn't searched here."], "whole_molecule": {"held_by": "no bond or hydrogen bond, going by distances", "shortest_distances_Å": {"its N to an inhibitor's H": 2.49}, "height_of_its_Mo_above_the_undisturbed_layer's_highest_heavy_atom_Å": 1.9, "bader_charge_of_the_bound_molecule_e": 0.04, "binding_energy_eV": {"r²SCAN+rVV10": -0.81, "rev-vdW-DF2": -0.67, "optB88-vdW": -1.03, "HSE06-D3(BJ)": -0.85, "spread": "0.36 eV (44%)"}, "vibrations": "estimated", "desorption": {"log10_prefactor_per_second_at_250_C": 18.6, "log10_rate_constant_per_second": {"r²SCAN+rVV10": [10.3, 11.9, 13.0], "rev-vdW-DF2": [11.9, "at once", "at once"], "optB88-vdW": [7.7, 9.8, 11.2], "HSE06-D3(BJ)": [9.8, 11.5, 12.6], "spread": [4.2, null, null]}}}, "fastest_reaction_by_r²SCAN+rVV10_at_250_C": {"equation": "N–H* + Mo(NMe₂)₄ → N–Mo(NMe₂)₃* + HNMe₂", "sort": "exchange of its NMe₂ with the face's N–H", "lengths_at_its_top_Å": {"N–H, parting": 1.28, "H–N, forming": 1.37, "Mo–N, forming": 2.77}, "reaction_energy_with_the_by_product_in_the_gas_eV": {"r²SCAN+rVV10": -0.13, "rev-vdW-DF2": 0.02, "optB88-vdW": -0.3, "HSE06-D3(BJ)": -0.04, "spread": "0.32 eV (246%)"}, "desorption_barrier_of_the_by_product_eV": {"r²SCAN+rVV10": 0.27, "rev-vdW-DF2": -0.11, "optB88-vdW": 0.05, "HSE06-D3(BJ)": -0.07, "spread": "0.38 eV (141%)"}, "vibrations": "calculated and estimated", "log10_prefactor_per_second_at_250_C": 9.8}, "other_reactions": [{"equation": "[C₂H₃O₂]* + Mo(NMe₂)₄ → NMe₂* + [C₂H₃O₂]Mo(NMe₂)₃, where the inhibitor's group is in square brackets", "doubts": ["Some of these results are doubtful; see the notes after them."], "r²SCAN+rVV10": {"reaction_energy_with_the_by_product_in_the_gas_eV": -0.42}, "notes_on_the_results": {"doubts": ["Its saddle wasn't followed down to the reactants and the products."]}}], "notes_on_the_results": {"doubts": ["D3's coefficients for Mo switch near these structures, by a step of about 0.13 eV for each such atom, so HSE06-D3(BJ)'s values are less sure."]}}}, "comparison": {"about": "These are calculated steps on ideal slabs, and no forecast of whether or where a film grows, even where the methods agree. A rule that we built on such steps called 22 of 50 published cases of selective deposition rightly (44%), where always saying “no selectivity” gets 25. What follows comes from the same states as the rates above. The precursor's uptake is how often an empty site gains it for at least a second. Where the bound molecule stays that long, every collision is assumed to count, less any that a calculated saddle before that state turns back. Otherwise it's the collisions times the chance of its likeliest reaction that leaves its central atom there. It has a range where a product can fall back or carry that atom off, or where the whole molecule, if it ignored its neighbours, would fill most sites but leaves within a second, as the further step that uses that state up takes a second or no time. Where r²SCAN+rVV10 has a by-product leave within that second, its calculated exit is the further step, and gives no range. By our own criterion the inhibitor stays where a lone molecule takes the layer's form within 100 s at 100 Pa, and then can't return to the gas within a second. A form that loses an H to a metal, or an acidic one to a bare metallic nitride's N or a metal's adsorbed O (whose hop to the metal is assumed), stays instead unless it's over 0.2 eV uphill in free energy, with that H adsorbed or gone as H₂ at 0.1 Pa, and always where we lack the H's energy. The layer is then taken to be complete, unless heat removes one of its molecules, or takes one over the top of a scission on a metal (other than a β hydrogen's), within a second, which may only thin it, and the precursor then has no rate. Nor has it where a form that wouldn't last crosses such a top, or loses one of two fragments other than H, sooner than it returns to the gas. Otherwise, where no form stays the surface is taken to be clean, though a few molecules may still break there, and where only another form does, whose layer wasn't calculated, the precursor has no rate. A layer is full by our own cut-off on what a further molecule gains, and a missing molecule's site is as it was before the inhibitor came. Further bonds, cross-links and reactions of a molecule's leftover ligands are left out, and only a few sorts of loss were searched. A form that has given off a by-product is assumed not to return, though on a hydroxylated oxide it might, by taking a neighbouring OH's proton.", "the_inhibitor's_fate": {"W(110)": {"note": "These leave out a possible way of decomposing, which wasn't searched.", "r²SCAN+rVV10": ["stays", "stays", "stays"], "rev-vdW-DF2": ["stays", "stays", "stays but may not fill its layer"], "optB88-vdW": ["stays", "stays", "stays"]}, "Si₃N₄": {"r²SCAN+rVV10": ["stays", "stays", "stays"], "rev-vdW-DF2": ["stays", "stays", "stays"], "optB88-vdW": ["stays", "stays", "stays"], "HSE06-D3(BJ)": ["stays", "stays", "stays"], "ωB97M-V": ["stays", "stays", "stays"]}}, "log10_of_the_precursor's_uptake_on_W(110)_over_that_on_Si₃N₄": {"without the inhibitor": {"r²SCAN+rVV10": [5.5, 5.7, 5.9], "rev-vdW-DF2": [7.3, 7.2, 7.1], "optB88-vdW": [3.6, 4.2]}}, "at_250_C": {"the inhibitor": "By r²SCAN+rVV10, on W(110) the inhibitor stays, and on Si₃N₄ it stays. On W(110) the layer may decompose far sooner than calculated, by a scission that wasn't searched.", "without the inhibitor": "By r²SCAN+rVV10, on W(110) the precursor binds by 4.9 eV and stays, and is assumed to be taken up at every collision, which is an upper limit, as any barrier on its way in is left out. On W(110) its bound state already has a bond far longer than in the gas, and so is partly reacted. On Si₃N₄ the precursor is taken up by reacting (N–H* + Mo(NMe₂)₄ → N–Mo(NMe₂)₃* + HNMe₂), at about 10^-2 s⁻¹. Its calculated uptake is at least tenfold faster on W(110) by all 3 methods."}}}